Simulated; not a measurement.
{"formula": "ScRuSn", "space_group": "P4/nmm", "property": "relaxed structure and formation energy", "method": {"name": "r²SCAN", "program": "dft", "known_error": "On alloys and other crystals with few anions or none in our tests, it missed measured formation enthalpies by 0.05 eV per atom and volumes by 1.5% on average. Its competing phases and elements may have used any of our builds. Put on one zero, their energies agreed within 0.13 meV per atom in nine of ten, but about one magnetic run in fifty ended in another state."}, "notes": ["A learned potential took the relaxation's first steps, and DFT finished it. No distortion of lower symmetry was looked for, except any that an order of spins or orbitals brings, so the crystal may be unstable against one.", "The values with spin–orbit coupling rest on a further run, with no atom moved. All the others leave it out.", "The hull is built from a list of measured and predicted phases of these elements, in the same method. Most of those were relaxed by a learned potential and then loosely by DFT, which in a few left the potential's cell as it was.", "In our tests the cohesive energies of 22 transition metals missed by 0.4 eV per atom on average, and a compound carries its elements' errors in proportion.", "The states at the Fermi level are averaged over about 0.1 eV.", "The formation energy is relative to hcp Sc (ferromagnetic in r²SCAN, unlike the real metal; the moments lower that metal by about 40 meV per Sc atom), hcp Ru and grey Sn.", "r²SCAN puts grey tin, the reference for Sn, about 0.1 eV per atom too far below white tin, the metal (against the real difference in Mehl et al., arXiv:2010.07168). So a metal's formation energy can be about 0.1 eV too high for each Sn atom, as our fit to measured intermetallics also finds, with a wide scatter. That changes its energy above the hull only where elemental Sn is a competing phase."], "structure": {"origin_choice": 2, "cell": {"a": 4.389, "c": 6.39}, "sites": [["Sc", "2c", 0.25, 0.25, 0.2645], ["Ru", "2a", 0.75, 0.25, 0], ["Sn", "2c", 0.25, 0.25, 0.7516]], "relaxed_in": "r²SCAN", "before_relaxation": {"source": "a calculated one from the Open Quantum Materials Database", "space_group": "P4/nmm", "origin_choice": 2, "cell": {"a": 4.402, "c": 6.417}, "sites": [["Sc", "2c", 0.25, 0.25, 0.2645], ["Ru", "2a", 0.75, 0.25, 0], ["Sn", "2c", 0.25, 0.25, 0.7479]]}}, "values": {"formation_energy_eV_per_atom": -0.598, "energy_above_hull_meV_per_atom": 59, "cohesive_energy_eV_per_atom": 5.13, "band_gap_eV": 0.0, "states_at_fermi_level_per_eV_per_atom": 0.61, "unenhanced_sommerfeld_coefficient_mJ_per_K2_per_mol_of_atoms": 1.45, "density_g_per_cm3": 7.14, "volume_Å3_per_atom": 20.51, "magnetic_order": "none", "formation_energy_with_spin_orbit_eV_per_atom": -0.597, "band_gap_with_spin_orbit_eV": 0.0, "states_at_fermi_level_with_spin_orbit_per_eV_per_atom": 0.62, "dimensions_of_bonding": 3, "is_polar": false, "nearest_neighbours_Å": {"Ru–Sn": 2.71, "Sc–Ru": 2.77}, "neighbours": {"Sc": "4 Ru at 2.77 Å and 6 Sn (5 at 3.11 and 1 at 3.28 Å)", "Ru": "4 Sn at 2.71 Å, 4 Sc at 2.77 Å and 4 Ru at 3.10 Å [distorted cuboctahedron]", "Sn": "4 Ru at 2.71 Å and 6 Sc (5 at 3.11 and 1 at 3.28 Å)"}, "lowest_mixture_of_other_formulas": [{"formula": "ScRu2Sn", "space_group": "Fm-3m", "share_of_atoms": 0.667, "formation_energy_eV_per_atom": -0.535, "structure_is_from": "the Materials Project"}, {"formula": "ScSn", "space_group": "I4_1/amd", "share_of_atoms": 0.333, "formation_energy_eV_per_atom": -0.695, "structure_is_by_analogy": true}], "energy_above_that_mixture_meV_per_atom": -9}, "notes_on_the_results": {"notes": ["The crystal lies 59 meV per atom above another structure of this formula, one from OQMD in space group I4/mmm. That structure has a formation energy of −0.657 eV per atom and 20.4 Å³ per atom, and is listed with 6 atoms in its primitive cell. On its own mesh of k-points, that structure's gap is zero in r²SCAN.", "No lower state came from starting with parallel or opposed spins."]}, "run_times": {"relaxation_and_ground_state": ["The learned potential PET-MAD, first guess at the structure, which DFT may not use (6 atoms): 11 s on 4 vCPUs (AMD EPYC).", "r²SCAN single point, 10 runs: from 10 s (6 atoms, 256 k-points, light settings) to 51 s (12 atoms, 128 k-points, spin-polarised, light settings) on 4 vCPUs (Intel Xeon), summing to 3.4 min.", "r²SCAN single point (12 atoms, 128 k-points, spin-polarised, light settings): 19 s on 16 vCPUs (Intel Xeon).", "r²SCAN relaxation (6 atoms, 294 k-points, 5 steps): 21 s on 4 vCPUs (Intel Xeon).", "r²SCAN single point with band energies (6 atoms, 384 k-points, bands at 186 k-points): 23 s on 4 vCPUs (Intel Xeon).", "r²SCAN single point with density of states (6 atoms, 245 k-points, 1,960-point k-mesh for the density of states): 14 s on 4 vCPUs (Intel Xeon).", "r²SCAN+SOC single point with density of states (6 atoms, 245 k-points, 1,960-point k-mesh for the density of states): 19 s on 16 vCPUs (Intel Xeon).", "Together these used 28 vCPU-minutes."]}}